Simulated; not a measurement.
{"formula": "In2HfF6", "space_group": "C2/m", "property": "spin–orbit splittings at the band edges", "method": {"name": "r²SCAN with spin–orbit coupling", "program": "dft", "known_error": "In our tests on 11 semiconductors with no atom heavier than tellurium, r²SCAN's split-off energies were typically 5% under the measured ones (in Carrier and Wei, arXiv:cond-mat/0403409), while its gaps are usually too narrow, and its spin splittings have had only one test against measurement (Sakano et al., arXiv:1205.3005)."}, "notes": ["The bands, and so the gap, were made self-consistent with spin–orbit coupling, with no atom moved.", "The crystal has an inversion, which with time reversal keeps every level twofold, so no band's spins are split.", "Coordinates of k are in the reciprocal axes of the conventional cell.", "The remaining notes are on the crystal's structure and ground state.", "The gap of a halide in r²SCAN+rVV10 is typically 25 to 35% too narrow, by our tests."], "structure": {"cell": {"a": 6.746, "b": 7.522, "c": 6.803, "beta": 109.48}, "sites": [["In", "4i", 0.3589, 0, 0.6681], ["Hf", "2a", 0, 0, 0], ["F", "4i", 0.3079, 0, 0.0276], ["F", "8j", 0.0498, 0.1858, 0.2201]], "relaxed_in": "r²SCAN+rVV10", "starting_structure": "a calculated one from the Alexandria database"}, "values": {"r²SCAN_gap_without_the_coupling_eV": 2.73, "r²SCAN_gap_with_the_coupling_eV": 2.71, "valence_top_at": "Γ", "conduction_bottom_at": "near k = (0.01, 0.79, 0.49)", "valence_spin_splitting_meV": 0, "valence_spin_splitting_coefficient_α_eV_Å": 0, "conduction_spin_splitting_meV": 0, "conduction_spin_splitting_coefficient_α_eV_Å": 0}, "ground_state": {"method": "r²SCAN+rVV10", "program": "dft", "energy_above_hull_meV_per_atom": 63, "magnetic_order": "none"}, "notes_on_the_results": {"notes": ["Without the coupling, neither edge is a threefold level that lies clear of the other bands, so no split-off energy is given."]}, "run_times": {"this_property": ["r²SCAN single point, 2 runs (9 atoms): 8 s (63 k-points) and 13 s (240 k-points) on 4 vCPUs (AMD EPYC).", "r²SCAN single point with band energies, 3 runs (9 atoms, 63 k-points): from 10 s (bands at 30 k-points) to 18 s (bands at 136 k-points) on 4 vCPUs (AMD EPYC), summing to 39 s.", "r²SCAN+SOC single point with band energies (9 atoms, 63 k-points, with a search for the band edges over many further k-points): 10 s on 16 vCPUs (AMD EPYC).", "Together these used 6.7 vCPU-minutes."]}}